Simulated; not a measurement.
{"series": "Ions by the loss of Br from TaCl₄₋ₙBrₙ, in the gas", "what_changes": "the number of Cl ligands that Br replaces, n", "about": "These values are gathered from the members' own records, and the series may have further members that aren't given here. A pair of members is compared in the methods that have both. The methods disagree on it if two put it in opposite orders, each by more than any stated margin, and it's otherwise too close to tell if one is within that margin. Signs are counted likewise. A percentage is null where the mean size is within the margin. Agreement between methods doesn't show that they're right.", "quantities": [{"quantity": "the threshold at 0 K of dissociative attachment, with the electron on what is lost, in eV", "methods_and_checks": ["A threshold is the least energy that an electron has to bring for the parts at rest, with no barrier or resonance calculated, and a negative one means that the step gives out energy. Single points in PySCF, in a triple-zeta basis with diffuse functions (quadruple zeta for CCSD(T)), on ωB97X-D3(BJ) structures, with a shared spin–orbit shift and, unless the value is vertical, zero-point energy. A member may never have been made. Each ion has the lowest form that any start reached. Other isomers weren't searched for, and may lie lower. Thresholds of attachment aren't checked against measurements."], "members": [{"member": "e⁻ + TaCl3Br → TaCl3 + Br⁻", "note": "The methods disagree on the spin of TaCl3: the triplet is lower in PBE0-D3(BJ), by up to 0.03 eV. The relaxed TaCl3 is taken as the singlet in every method. In ωB97M-V, TaCl3 is a mixture of spins (⟨S²⟩ is 0.43, against 0.00 for a pure singlet), and no energy is corrected for that.", "ωB97M-V": 0.29, "PBE0-D3(BJ)": 0.5, "r²SCAN-D4": 0.47, "B2GP-PLYP-D3(BJ)": 0.55, "CCSD(T)": 0.34}, {"member": "e⁻ + TaCl2Br2 → TaCl2Br + Br⁻", "note": "The methods disagree on the spin of TaCl2Br: the singlet is lower in ωB97M-V, by up to 0.04 eV. The relaxed TaCl2Br is taken as the triplet in every method.", "ωB97M-V": 0.47, "PBE0-D3(BJ)": 0.56, "r²SCAN-D4": 0.58, "B2GP-PLYP-D3(BJ)": 0.69, "CCSD(T)": 0.48}, {"member": "e⁻ + TaClBr3 → TaClBr2 + Br⁻", "note": "The methods disagree on the spin of TaClBr2: the singlet is lower in ωB97M-V, by up to 0.02 eV. The relaxed TaClBr2 is taken as the triplet in every method.", "ωB97M-V": 0.47, "PBE0-D3(BJ)": 0.57, "r²SCAN-D4": 0.58, "B2GP-PLYP-D3(BJ)": 0.72, "CCSD(T)": 0.49}, {"member": "e⁻ + TaBr4 → TaBr3 + Br⁻", "note": "The singlet of TaBr3 lies too close to its triplet to be sure of its spin.", "ωB97M-V": 0.49, "PBE0-D3(BJ)": 0.58, "r²SCAN-D4": 0.59, "B2GP-PLYP-D3(BJ)": 0.75, "CCSD(T)": 0.51}], "agreement": {"margin": 0.05, "all methods": {"on_each_member's_sign": {"agree": 4, "disagree": 0}, "on_each_pair's_order": {"agree": 3, "disagree": 0, "too_close_to_tell": 3}}, "PBE0-D3(BJ) against ωB97M-V": {"on_each_member's_sign": {"agree": 4, "disagree": 0}, "on_each_pair's_order": {"agree": 3, "disagree": 0, "too_close_to_tell": 3}, "mean_difference": 0.123, "mean_absolute_difference_as_percent_of_the_mean_size": 28.5, "mean_absolute_difference_in_changes_between_members_as_percent_of_their_mean_size": 61.7}, "r²SCAN-D4 against ωB97M-V": {"on_each_member's_sign": {"agree": 4, "disagree": 0}, "on_each_pair's_order": {"agree": 3, "disagree": 0, "too_close_to_tell": 3}, "mean_difference": 0.125, "mean_absolute_difference_as_percent_of_the_mean_size": 29.1, "mean_absolute_difference_in_changes_between_members_as_percent_of_their_mean_size": 40.0}, "B2GP-PLYP-D3(BJ) against ωB97M-V": {"on_each_member's_sign": {"agree": 4, "disagree": 0}, "on_each_pair's_order": {"agree": 3, "disagree": 0, "too_close_to_tell": 3}, "mean_difference": 0.247, "mean_absolute_difference_as_percent_of_the_mean_size": 57.6, "mean_absolute_difference_in_changes_between_members_as_percent_of_their_mean_size": 21.7}, "CCSD(T) against ωB97M-V": {"on_each_member's_sign": {"agree": 4, "disagree": 0}, "on_each_pair's_order": {"agree": 3, "disagree": 0, "too_close_to_tell": 3}, "mean_difference": 0.025, "mean_absolute_difference_as_percent_of_the_mean_size": 5.8, "mean_absolute_difference_in_changes_between_members_as_percent_of_their_mean_size": 20.0}}}, {"quantity": "the threshold at 0 K of dissociative ionisation, in eV", "methods_and_checks": ["A threshold is the least energy that an electron has to bring for the parts at rest, with no barrier or resonance calculated, and a negative one means that the step gives out energy. Single points in PySCF, in a triple-zeta basis with diffuse functions (quadruple zeta for CCSD(T)), on ωB97X-D3(BJ) structures, with a shared spin–orbit shift and, unless the value is vertical, zero-point energy. A member may never have been made. Each ion has the lowest form that any start reached. Other isomers weren't searched for, and may lie lower. The check that follows covers only the members that are marked as within it. On 16 measured thresholds of dissociative ionisation (of halomethanes, three hydrides and three carbonyls), ωB97M-V is off by a mean of 0.25 eV (2.1%), which passes the limit of 3% that was set beforehand, as do its trends."], "members": [{"member": "e⁻ + TaCl3Br → TaCl3⁺ + Br + 2 e⁻", "ωB97M-V": 11.21, "PBE0-D3(BJ)": 11.28, "r²SCAN-D4": 11.28, "B2GP-PLYP-D3(BJ)": 11.28, "CCSD(T)": 11.19}, {"member": "e⁻ + TaCl2Br2 → TaCl2Br⁺ + Br + 2 e⁻", "ωB97M-V": 11.16, "PBE0-D3(BJ)": 11.21, "r²SCAN-D4": 11.2, "B2GP-PLYP-D3(BJ)": 11.21, "CCSD(T)": 11.12}, {"member": "e⁻ + TaClBr3 → TaClBr2⁺ + Br + 2 e⁻", "ωB97M-V": 11.1, "PBE0-D3(BJ)": 11.15, "r²SCAN-D4": 11.13, "B2GP-PLYP-D3(BJ)": 11.14, "CCSD(T)": 11.05}], "agreement": {"margin": 0.05, "all methods": {"on_each_member's_sign": {"agree": 3, "disagree": 0}, "on_each_pair's_order": {"agree": 2, "disagree": 0, "too_close_to_tell": 1}}, "PBE0-D3(BJ) against ωB97M-V": {"on_each_member's_sign": {"agree": 3, "disagree": 0}, "on_each_pair's_order": {"agree": 2, "disagree": 0, "too_close_to_tell": 1}, "mean_difference": 0.0567, "mean_absolute_difference_as_percent_of_the_mean_size": 0.5, "mean_absolute_difference_in_changes_between_members_as_percent_of_their_mean_size": 18.2}, "r²SCAN-D4 against ωB97M-V": {"on_each_member's_sign": {"agree": 3, "disagree": 0}, "on_each_pair's_order": {"agree": 2, "disagree": 0, "too_close_to_tell": 1}, "mean_difference": 0.0467, "mean_absolute_difference_as_percent_of_the_mean_size": 0.4, "mean_absolute_difference_in_changes_between_members_as_percent_of_their_mean_size": 36.4}, "B2GP-PLYP-D3(BJ) against ωB97M-V": {"on_each_member's_sign": {"agree": 3, "disagree": 0}, "on_each_pair's_order": {"agree": 2, "disagree": 0, "too_close_to_tell": 1}, "mean_difference": 0.0533, "mean_absolute_difference_as_percent_of_the_mean_size": 0.5, "mean_absolute_difference_in_changes_between_members_as_percent_of_their_mean_size": 27.3}, "CCSD(T) against ωB97M-V": {"on_each_member's_sign": {"agree": 3, "disagree": 0}, "on_each_pair's_order": {"agree": 2, "disagree": 0, "too_close_to_tell": 1}, "mean_difference": -0.0367, "mean_absolute_difference_as_percent_of_the_mean_size": 0.3, "mean_absolute_difference_in_changes_between_members_as_percent_of_their_mean_size": 27.3}}}, {"quantity": "the threshold at 0 K of dissociative attachment, with the electron on what remains, in eV", "methods_and_checks": ["A threshold is the least energy that an electron has to bring for the parts at rest, with no barrier or resonance calculated, and a negative one means that the step gives out energy. Single points in PySCF, in a triple-zeta basis with diffuse functions (quadruple zeta for CCSD(T)), on ωB97X-D3(BJ) structures, with a shared spin–orbit shift and, unless the value is vertical, zero-point energy. A member may never have been made. Each ion has the lowest form that any start reached. Other isomers weren't searched for, and may lie lower. Thresholds of attachment aren't checked against measurements."], "members": [{"member": "e⁻ + TaCl3Br → TaCl3⁻ + Br", "note": "The doublet of TaCl3⁻ lies too close to its quartet to be sure of its spin.", "ωB97M-V": 2.25, "PBE0-D3(BJ)": 2.35, "r²SCAN-D4": 2.51, "B2GP-PLYP-D3(BJ)": 2.54, "CCSD(T)": 2.29}, {"member": "e⁻ + TaCl2Br2 → TaCl2Br⁻ + Br", "ωB97M-V": 2.17, "PBE0-D3(BJ)": 2.28, "r²SCAN-D4": 2.44, "B2GP-PLYP-D3(BJ)": 2.49, "CCSD(T)": 2.21}, {"member": "e⁻ + TaClBr3 → TaClBr2⁻ + Br", "ωB97M-V": 2.09, "PBE0-D3(BJ)": 2.22, "r²SCAN-D4": 2.37, "B2GP-PLYP-D3(BJ)": 2.44, "CCSD(T)": 2.15}], "agreement": {"margin": 0.05, "all methods": {"on_each_member's_sign": {"agree": 3, "disagree": 0}, "on_each_pair's_order": {"agree": 1, "disagree": 0, "too_close_to_tell": 2}}, "PBE0-D3(BJ) against ωB97M-V": {"on_each_member's_sign": {"agree": 3, "disagree": 0}, "on_each_pair's_order": {"agree": 3, "disagree": 0}, "mean_difference": 0.113, "mean_absolute_difference_as_percent_of_the_mean_size": 5.2, "mean_absolute_difference_in_changes_between_members_as_percent_of_their_mean_size": 18.8}, "r²SCAN-D4 against ωB97M-V": {"on_each_member's_sign": {"agree": 3, "disagree": 0}, "on_each_pair's_order": {"agree": 3, "disagree": 0}, "mean_difference": 0.27, "mean_absolute_difference_as_percent_of_the_mean_size": 12.4, "mean_absolute_difference_in_changes_between_members_as_percent_of_their_mean_size": 12.5}, "B2GP-PLYP-D3(BJ) against ωB97M-V": {"on_each_member's_sign": {"agree": 3, "disagree": 0}, "on_each_pair's_order": {"agree": 1, "disagree": 0, "too_close_to_tell": 2}, "mean_difference": 0.32, "mean_absolute_difference_as_percent_of_the_mean_size": 14.7, "mean_absolute_difference_in_changes_between_members_as_percent_of_their_mean_size": 37.5}, "CCSD(T) against ωB97M-V": {"on_each_member's_sign": {"agree": 3, "disagree": 0}, "on_each_pair's_order": {"agree": 3, "disagree": 0}, "mean_difference": 0.0467, "mean_absolute_difference_as_percent_of_the_mean_size": 2.2, "mean_absolute_difference_in_changes_between_members_as_percent_of_their_mean_size": 12.5}}}]}